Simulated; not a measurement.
{"formula": "Ca2CoPt3Si4", "space_group": "P-4m2", "property": "Bader charges", "method": {"name": "r²SCAN, with Bader's analysis of the density", "program": "our DFT code", "known_error": "In our tests on over 100 crystals, our DFT code's and VASP's mean charges of an element differed by 0.01 e in the median, and by about 0.3 e at most, in perchlorates, where our DFT code's match a calculation with all the electrons."}, "notes": ["Sites are numbered by element in the order of the structure's list, and are given only where an element's atoms differ by 0.05 e or more.", "A Bader charge is not an oxidation state: in a salt it's usually smaller, and in an alloy it also counts how the atoms share the space.", "Our own script averages the atoms' charges, and gives any maximum of the density on a bond between two like atoms of a non-metal or metalloid to those atoms.", "Electrons between the atoms, as in an electride, count as an atom's unless the density has a maximum there.", "The values leave out spin–orbit coupling.", "The remaining notes are on the crystal's structure and ground state.", "r²SCAN puts the magnetic metals Cr, Fe and Co too low in energy beside many of their compounds, so one that has been made can seem unstable, most of all where that element is among its competing phases.", "r²SCAN can give a metal moments that are too large, or that the real one lacks, and can choose the wrong order."], "values": {"mean_charges_e": {"Ca": 1.42, "Co": -0.17, "Pt": -1.97, "Si": 0.81}, "charges_of_unlike_sites_e": {"Pt1": -1.77, "Pt2": -2.08, "Si1": 1.06, "Si2": 1.07, "Si3": 0.56}, "mean_basin_volumes_Å3": {"Ca": 12.7, "Co": 14.6, "Pt": 25.7, "Si": 12.9}}, "structure": {"cell": {"a": 4.115, "c": 9.954}, "sites": [["Ca", "2g", 0, 0.5, 0.2471], ["Co", "1a", 0, 0, 0], ["Pt", "1b", 0.5, 0.5, 0], ["Pt", "2g", 0, 0.5, 0.6298], ["Si", "1c", 0.5, 0.5, 0.5], ["Si", "1d", 0, 0, 0.5], ["Si", "2g", 0, 0.5, 0.8763]], "relaxed_in": "r²SCAN", "starting_structure": "a calculated one from the Alexandria database"}, "ground_state": {"method": "r²SCAN", "program": "our DFT code", "energy_above_hull_meV_per_atom": 22, "magnetic_order": "antiferromagnetic"}, "run_times": {"this_property": ["Our DFT code, r²SCAN single point with Bader charges (20 atoms, 288 k-points, spin-polarised): 86 s on 16 vCPUs (AMD EPYC)."]}}